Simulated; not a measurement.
{"series": "In in the voids of amorphous diborides", "what_changes": "the metal", "about": "These values are gathered from the members' own records, and the series may have further members that aren't given here. A pair of members is compared in the methods that have both. The methods disagree on it if two put it in opposite orders, each by more than any stated margin, and it's otherwise too close to tell if one is within that margin. Signs are counted likewise. A percentage is null where the mean size is within the margin. Agreement between methods doesn't show that they're right.", "quantities": [{"quantity": "the mean solution energy of an extra atom that was put into a void, against its element, in eV", "methods_and_checks": ["Plane-wave PAW DFT, on paths that a learned potential proposed, in cells of 100 to 120 atoms that learned potentials quenched. The other methods are single points on them, and PBEsol's and RPBE's are scaled to their own volumes. This missed its check. It rests on three loose measurements of Cu's activation energy, with a mark of 25% on average. The last probably includes the energy of solution, and our mean top over the element is 58% under it. We found no value that we could use for amorphous Ta–N, Ta–Si–N, Ti–Si–N, W–N or a carbide. In 32 scored cases in metallic glasses the same barrier was on average 53% off, and too low in all. So these single hops' barriers and rates shouldn't be taken for those of long-range diffusion. No solution energy was checked. Sites differ, so in nitrides and carbides a case's mean solution energy has a standard error of about 0.24 eV (34% of its typical size), and its mean barrier one of 0.23 eV (18%). In other hosts those are 0.16 eV (26%) and 0.18 eV (16%)."], "members": [{"member": "amorphous TiB₂", "note": "In 1 of 6 places it took a host atom's site. Its record has doubts on 3 of 6 places.", "r²SCAN": 1.16, "PBEsol": 0.91, "RPBE": 1.27}, {"member": "amorphous ZrB₂", "note": "In 2 of 6 places it took a host atom's site. Its record has doubts on 1 of 6 places.", "r²SCAN": 1.91, "PBEsol": 1.78, "RPBE": 2.1}, {"member": "amorphous TaB₂", "note": "In 2 of 6 places it took a host atom's site. Its record has doubts on 2 of 6 places.", "r²SCAN": 3.74, "PBEsol": 3.38, "RPBE": 3.77}], "agreement": {"margin": 0.05, "all methods": {"on_each_member's_sign": {"agree": 3, "disagree": 0}, "on_each_pair's_order": {"agree": 3, "disagree": 0}}, "PBEsol against r²SCAN": {"on_each_member's_sign": {"agree": 3, "disagree": 0}, "on_each_pair's_order": {"agree": 3, "disagree": 0}, "mean_difference": -0.247, "mean_absolute_difference_as_percent_of_the_mean_size": 10.9, "mean_absolute_difference_in_changes_between_members_as_percent_of_their_mean_size": 8.9}, "RPBE against r²SCAN": {"on_each_member's_sign": {"agree": 3, "disagree": 0}, "on_each_pair's_order": {"agree": 3, "disagree": 0}, "mean_difference": 0.11, "mean_absolute_difference_as_percent_of_the_mean_size": 4.8, "mean_absolute_difference_in_changes_between_members_as_percent_of_their_mean_size": 6.2}}}, {"quantity": "the mean barrier of the lowest single hop that was found from where it came to rest, in eV", "methods_and_checks": ["Plane-wave PAW DFT, on paths that a learned potential proposed, in cells of 100 to 120 atoms that learned potentials quenched. The other methods are single points on them, and PBEsol's and RPBE's are scaled to their own volumes. This missed its check. It rests on three loose measurements of Cu's activation energy, with a mark of 25% on average. The last probably includes the energy of solution, and our mean top over the element is 58% under it. We found no value that we could use for amorphous Ta–N, Ta–Si–N, Ti–Si–N, W–N or a carbide. In 32 scored cases in metallic glasses the same barrier was on average 53% off, and too low in all. So these single hops' barriers and rates shouldn't be taken for those of long-range diffusion. No solution energy was checked. Sites differ, so in nitrides and carbides a case's mean solution energy has a standard error of about 0.24 eV (34% of its typical size), and its mean barrier one of 0.23 eV (18%). In other hosts those are 0.16 eV (26%) and 0.18 eV (16%)."], "members": [{"member": "amorphous TiB₂", "note": "In 1 of 6 places it took a host atom's site. Its record has doubts on 3 of 6 places.", "r²SCAN": 3.4, "PBEsol": 3.46, "RPBE": 3.26}, {"member": "amorphous ZrB₂", "note": "In 2 of 6 places it took a host atom's site. Its record has doubts on 1 of 6 places.", "r²SCAN": 2.91, "PBEsol": 3.1, "RPBE": 2.78}, {"member": "amorphous TaB₂", "note": "In 2 of 6 places it took a host atom's site. Its record has doubts on 2 of 6 places.", "r²SCAN": 2.13, "PBEsol": 2.23, "RPBE": 2.01}], "agreement": {"margin": 0.05, "all methods": {"on_each_member's_sign": {"agree": 3, "disagree": 0}, "on_each_pair's_order": {"agree": 3, "disagree": 0}}, "PBEsol against r²SCAN": {"on_each_member's_sign": {"agree": 3, "disagree": 0}, "on_each_pair's_order": {"agree": 3, "disagree": 0}, "mean_difference": 0.117, "mean_absolute_difference_as_percent_of_the_mean_size": 4.1, "mean_absolute_difference_in_changes_between_members_as_percent_of_their_mean_size": 10.2}, "RPBE against r²SCAN": {"on_each_member's_sign": {"agree": 3, "disagree": 0}, "on_each_pair's_order": {"agree": 3, "disagree": 0}, "mean_difference": -0.13, "mean_absolute_difference_as_percent_of_the_mean_size": 4.6, "mean_absolute_difference_in_changes_between_members_as_percent_of_their_mean_size": 1.6}}}, {"quantity": "the mean energy at that hop's top, against the guest's element, in eV", "methods_and_checks": ["Plane-wave PAW DFT, on paths that a learned potential proposed, in cells of 100 to 120 atoms that learned potentials quenched. The other methods are single points on them, and PBEsol's and RPBE's are scaled to their own volumes. This missed its check. It rests on three loose measurements of Cu's activation energy, with a mark of 25% on average. The last probably includes the energy of solution, and our mean top over the element is 58% under it. We found no value that we could use for amorphous Ta–N, Ta–Si–N, Ti–Si–N, W–N or a carbide. In 32 scored cases in metallic glasses the same barrier was on average 53% off, and too low in all. So these single hops' barriers and rates shouldn't be taken for those of long-range diffusion. No solution energy was checked. Sites differ, so in nitrides and carbides a case's mean solution energy has a standard error of about 0.24 eV (34% of its typical size), and its mean barrier one of 0.23 eV (18%). In other hosts those are 0.16 eV (26%) and 0.18 eV (16%)."], "members": [{"member": "amorphous TiB₂", "note": "In 1 of 6 places it took a host atom's site. Its record has doubts on 3 of 6 places.", "r²SCAN": 4.56, "PBEsol": 4.37, "RPBE": 4.53}, {"member": "amorphous ZrB₂", "note": "In 2 of 6 places it took a host atom's site. Its record has doubts on 1 of 6 places.", "r²SCAN": 4.82, "PBEsol": 4.89, "RPBE": 4.88}, {"member": "amorphous TaB₂", "note": "In 2 of 6 places it took a host atom's site. Its record has doubts on 2 of 6 places.", "r²SCAN": 5.87, "PBEsol": 5.61, "RPBE": 5.78}], "agreement": {"margin": 0.05, "all methods": {"on_each_member's_sign": {"agree": 3, "disagree": 0}, "on_each_pair's_order": {"agree": 3, "disagree": 0}}, "PBEsol against r²SCAN": {"on_each_member's_sign": {"agree": 3, "disagree": 0}, "on_each_pair's_order": {"agree": 3, "disagree": 0}, "mean_difference": -0.127, "mean_absolute_difference_as_percent_of_the_mean_size": 3.4, "mean_absolute_difference_in_changes_between_members_as_percent_of_their_mean_size": 25.2}, "RPBE against r²SCAN": {"on_each_member's_sign": {"agree": 3, "disagree": 0}, "on_each_pair's_order": {"agree": 3, "disagree": 0}, "mean_difference": -0.02, "mean_absolute_difference_as_percent_of_the_mean_size": 1.2, "mean_absolute_difference_in_changes_between_members_as_percent_of_their_mean_size": 11.5}}}]}